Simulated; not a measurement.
{"formula": "La3Ru2Ga2", "space_group": "P2_1/m", "property": "relaxed structure and formation energy", "method": {"name": "r²SCAN", "program": "dft", "known_error": "On alloys and other crystals with few anions or none in our tests, it missed measured formation enthalpies by 0.05 eV per atom and volumes by 1.5% on average. Its competing phases and elements may have used any of our builds. Put on one zero, their energies agreed within 0.13 meV per atom in nine of ten, but about one magnetic run in fifty ended in another state."}, "notes": ["The hull is built from a list of measured and predicted phases of these elements, in the same method. Most of those were relaxed by a learned potential and then loosely by DFT, which in a few left the potential's cell as it was.", "In our tests the cohesive energies of 22 transition metals missed by 0.4 eV per atom on average, and a compound carries its elements' errors in proportion.", "The states at the Fermi level are averaged over about 0.1 eV.", "A label such as La1 counts that element's sites, in the structure's order.", "The formation energy is relative to double hcp La, hcp Ru and α-Ga.", "Our list of phases has no other structure of this formula, so none was compared."], "structure": {"cell": {"a": 5.869, "b": 13.53, "c": 12.55, "beta": 98.01}, "sites": [["La", "2e", 0.0502, 0.25, 0.0055], ["La", "2e", 0.1808, 0.25, 0.6878], ["La", "2e", 0.8152, 0.25, 0.3485], ["La", "4f", 0.2747, 0.5876, 0.2337], ["La", "4f", 0.3127, 0.0935, 0.4445], ["La", "4f", 0.4424, 0.594, 0.8948], ["Ru", "4f", 0.0709, 0.0834, 0.1865], ["Ru", "4f", 0.1512, 0.5872, 0.4817], ["Ru", "4f", 0.255, 0.0815, 0.8642], ["Ga", "2a", 0, 0, 0], ["Ga", "2e", 0.2722, 0.25, 0.2441], ["Ga", "2e", 0.5034, 0.25, 0.9072], ["Ga", "2e", 0.6642, 0.25, 0.5765], ["Ga", "4f", 0.1613, 0.0021, 0.6695]], "relaxed_in": "r²SCAN", "before_relaxation": {"source": "a calculated one from the Materials Project", "space_group": "P2_1/m", "cell": {"a": 5.817, "b": 13.881, "c": 12.417, "beta": 97.45}, "sites": [["La", "2e", 0.0248, 0.25, 0.0035], ["La", "2e", 0.1737, 0.25, 0.6719], ["La", "2e", 0.83, 0.25, 0.3378], ["La", "4f", 0.2701, 0.5931, 0.2344], ["La", "4f", 0.3199, 0.093, 0.4372], ["La", "4f", 0.4583, 0.5945, 0.8957], ["Ru", "4f", 0.0577, 0.0915, 0.1847], ["Ru", "4f", 0.1406, 0.5907, 0.4799], ["Ru", "4f", 0.2417, 0.0877, 0.8641], ["Ga", "2a", 0, 0, 0], ["Ga", "2e", 0.2872, 0.25, 0.24], ["Ga", "2e", 0.4776, 0.25, 0.8993], ["Ga", "2e", 0.6589, 0.25, 0.5689], ["Ga", "4f", 0.1696, 0.0015, 0.6692]]}}, "values": {"formation_energy_eV_per_atom": -0.535, "energy_above_hull_meV_per_atom": 42, "cohesive_energy_eV_per_atom": 4.83, "band_gap_eV": 0.0, "states_at_fermi_level_per_eV_per_atom": 0.75, "unenhanced_sommerfeld_coefficient_mJ_per_K2_per_mol_of_atoms": 1.77, "density_g_per_cm3": 7.66, "volume_Å3_per_atom": 23.5, "magnetic_order": "none", "dimensions_of_bonding": 3, "is_polar": false, "nearest_neighbours_Å": {"Ru–Ga": 2.58, "La–Ru": 2.62, "La–Ga": 3.08}, "neighbours": {"La1 and La2": "5 Ga at 3.08 to 3.40 Å, 4 Ru at 3.17 to 3.47 Å and 6 La at 3.70 to 3.98 Å", "La3": "4 Ru (2 at 3.05 and 2 at 3.51 Å), 5 Ga at 3.11 to 3.42 Å and 6 La (2 at 3.67, 2 at 3.84 and 2 at 3.95 Å)", "La4": "4 Ru (1 at 2.63, 2 at 3.18 and 1 at 3.29 Å), 5 Ga at 3.20 to 3.56 Å and 5 La at 3.48 to 3.98 Å", "La5": "4 Ru at 2.69 to 3.35 Å, 4 Ga at 3.22 to 3.32 Å and 5 La at 3.51 to 3.95 Å [1 more Ga at 3.81 Å]", "La6": "4 Ru (1 at 2.62 and 3 at 3.05 to 3.29 Å), 5 Ga (1 at 3.24, 3 at 3.33 and 1 at 3.59 Å) and 5 La at 3.48 to 3.92 Å", "Ru1": "3 Ga (1 at 2.58, 1 at 2.60 and 1 at 2.67 Å), 6 La (1 at 2.63 and 5 at 3.05 to 3.51 Å) and 1 Ru at 2.95 Å", "Ru2": "3 Ga (1 at 2.60, 1 at 2.64 and 1 at 2.71 Å), 6 La at 2.69 to 3.47 Å and 1 Ru at 3.03 Å", "Ru3": "6 La (1 at 2.62 and 5 at 3.17 to 3.29 Å), 3 Ga (2 at 2.66 and 1 at 2.72 Å) and 1 Ru at 2.95 Å", "Ga1": "4 Ru (2 at 2.58 and 2 at 2.66 Å) and 6 La (2 at 3.33, 2 at 3.36 and 2 at 3.40 Å)", "Ga2, Ga3 and Ga4": "2 Ru at 2.60 to 2.72 Å (114 to 120° apart) and 7 La at 3.08 to 3.33 Å", "Ga5": "4 Ru at 2.64 to 2.71 Å and 6 La at 3.20 to 3.42 Å"}, "lowest_mixture_of_other_formulas": [{"formula": "La5Ru3Ga2", "space_group": "I2_13", "share_of_atoms": 0.571, "formation_energy_eV_per_atom": -0.526, "structure_is_by_analogy": true}, {"formula": "LaRuGa", "space_group": "P4/nmm", "share_of_atoms": 0.343, "formation_energy_eV_per_atom": -0.601, "structure_is_by_analogy": true}, {"formula": "LaGa2", "space_group": "P6/mmm", "share_of_atoms": 0.086, "formation_energy_eV_per_atom": -0.819, "structure_is_from": "the Materials Project"}], "energy_above_that_mixture_meV_per_atom": 42}, "notes_on_the_results": {"notes": ["DFT reaches this structure both by itself and after a learned potential has taken the relaxation's first steps. No distortion of lower symmetry was looked for, except any that an order of spins or orbitals brings, so the crystal may be unstable against one.", "The relaxed crystal is itself among the listed phases, one from the Materials Project, and the Materials Project or the COD lists a sample in its space group.", "No lower state came from starting with parallel or opposed spins."]}, "run_times": {"relaxation_and_ground_state": ["The learned potential PET-MAD, first guess at the structure, which DFT may not use (42 atoms): 13 s on 4 vCPUs (Intel Xeon).", "r²SCAN single point, 12 runs (42 atoms): from 47 s (40 k-points, light settings) to 5.8 min (40 k-points, spin-polarised, light settings) on 4 vCPUs, summing to 36 min.", "r²SCAN single point, 5 runs (spin-polarised, light settings): from 53 s to 3.0 min (both of those: 42 atoms, 40 k-points) on 16 vCPUs (AMD EPYC), summing to 8.4 min.", "r²SCAN single point (84 atoms, 3×3×3 k-mesh, spin-polarised, light settings): 5 s on one H100 GPU.", "r²SCAN relaxation, 2 runs (42 atoms): 5 s (20 k-points, 6 steps) and 6 s (40 k-points, 7 steps) on one H100 GPU.", "r²SCAN single point with band energies (42 atoms, 48 k-points, bands at 107 k-points): 6 s on one H100 GPU.", "Together these used 4.7 vCPU-hours and 22 s of an H100."]}}